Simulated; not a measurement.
{"formula": "CaLa2PdO6", "space_group": "P2_1/c", "property": "Seebeck coefficient against doping and temperature", "of": {"carriers": "electrons"}, "method": {"name": "Boltzmann equation at a constant relaxation time, on HSE06's bands with spin–orbit coupling, as our own script fitted them to its levels and r²SCAN's", "program": "The DFT code and BoltzTraP2 26.3.1", "known_error": "In our only tests with gaps over 1 eV in r²SCAN, on three oxides and TiCoSb, whose gaps reach 2.2 eV, it fell short of all 14 measured coefficients, typically by a third. Our checks add no k-points between the lines that a note describes, so a value can occasionally be off by several times what they show, above all where many bands cross near an edge, as in a supercell."}, "notes": ["Each mass is that of one parabolic band with as many electrons and the same conductivity or Seebeck coefficient.", "The values without an axis are for grains of all orientations side by side. In so low a symmetry the axes are the conductivity's principal ones, which are found anew at each doping and temperature.", "While one sign of carrier conducts, the coefficient depends on how the relaxation time changes with energy, and not on its length. The second set of values has scattering in proportion to the density of states, which in doped crystals missed measurements by more, nearly always falling short, and sometimes had the wrong sign.", "Doping only moves the Fermi level in the static crystal's bands, which is crude at 10²¹ per cm³. Phonon drag and polarons are left out, and whether the crystal can be so doped or so heated isn't calculated.", "The remaining notes are on the crystal's structure and ground state.", "In our tests on compounds of Rh, Ir, Pd, Pt or Au with oxygen or a halogen, the gap in r²SCAN was typically 30 to 50% narrower than HSE06's, which may itself be too wide."], "caution": "Some of these results are doubtful; see the notes after them.", "structure": {"cell": {"a": 5.681, "b": 5.91, "c": 9.891, "beta": 124.59}, "sites": [["Ca", "2a", 0, 0, 0], ["La", "4e", 0.2649, 0.0558, 0.749], ["Pd", "2d", 0.5, 0, 0.5], ["O", "4e", 0.1606, 0.0402, 0.267], ["O", "4e", 0.266, 0.6868, 0.0523], ["O", "4e", 0.379, 0.2171, 0.06]], "relaxed_in": "r²SCAN", "starting_structure": "a calculated one from the Alexandria database"}, "values": {"net_doping_per_cm3": [1e+18, 1e+19, 1e+20, 1e+21], "seebeck_coefficient_microvolt_per_K": {"300 K": [-689, -491, -298, -131], "600 K": [-783, -585, -388, -197], "900 K": [-825, -626, -428, -232]}, "seebeck_coefficient_with_scattering_by_density_of_states_microvolt_per_K": {"300 K": [-601, -404, -214, -69], "600 K": [-712, -513, -317, -136], "900 K": [-770, -571, -374, -183]}, "seebeck_coefficient_by_axis_microvolt_per_K": {"best conducting": {"300 K": [-690, -492, -298, -126], "600 K": [-777, -579, -381, -189], "900 K": [-818, -619, -421, -225]}, "second": {"300 K": [-691, -493, -300, -131], "600 K": [-785, -587, -389, -199], "900 K": [-828, -629, -431, -235]}, "third": {"300 K": [-684, -486, -296, -141], "600 K": [-794, -596, -399, -210], "900 K": [-835, -637, -439, -243]}}, "conductivity_over_relaxation_time_1e18_per_ohm_m_s": {"300 K": [0.012, 0.12, 1.2, 11], "600 K": [0.0095, 0.095, 0.94, 8.6], "900 K": [0.0073, 0.073, 0.73, 6.8]}, "conductivity_over_relaxation_time_by_axis_1e18_per_ohm_m_s": {"best conducting": {"300 K": [0.018, 0.18, 1.8, 16], "600 K": [0.013, 0.13, 1.3, 12], "900 K": [0.0099, 0.099, 0.98, 9.1]}, "second": {"300 K": [0.011, 0.11, 1.1, 10], "600 K": [0.0088, 0.088, 0.87, 8.0], "900 K": [0.0068, 0.068, 0.68, 6.4]}, "third": {"300 K": [0.0081, 0.081, 0.79, 7.0], "600 K": [0.0064, 0.064, 0.63, 5.9], "900 K": [0.0052, 0.052, 0.52, 4.9]}}, "fermi_level_above_the_conduction_band_bottom_eV": {"300 K": [-0.13, -0.07, -0.01, 0.07], "600 K": [-0.34, -0.22, -0.1, 0.03], "900 K": [-0.57, -0.4, -0.22, -0.03]}, "conductivity_mass_in_electron_masses": {"300 K": [2.3, 2.3, 2.3, 2.6], "600 K": [3.0, 3.0, 3.0, 3.3], "900 K": [3.9, 3.9, 3.9, 4.1]}, "seebeck_mass_in_electron_masses": {"300 K": [4.5, 4.6, 4.7, 5.0], "600 K": [4.7, 4.7, 4.7, 4.7], "900 K": [4.3, 4.3, 4.3, 4.2]}, "highest_power_factor_over_relaxation_time_1e10_W_per_m_K2_s": {"300 K": 19, "600 K": 33, "900 K": 37}, "doping_at_that_power_factor_per_cm3": {"300 K": 8e+20, "600 K": 1e+21, "900 K": 1e+21}, "seebeck_coefficient_at_that_power_factor_microvolt_per_K": {"300 K": -143, "600 K": -197, "900 K": -232}, "gap_of_these_bands_eV": 3.61}, "ground_state": {"method": "r²SCAN", "program": "dft", "energy_above_hull_meV_per_atom": 0, "magnetic_order": "none"}, "notes_on_the_results": {"notes": ["The bands are r²SCAN's, corrected by a fit to HSE06's own levels at 38 k-points. Near the edges the fit misses a point that is left out of it by about 7 meV, on average.", "The bands have a gap of 3.61 eV, against a gap of 2.25 eV in r²SCAN with spin–orbit coupling. HSE06 places f bands only roughly, so these results would be unreliable if the narrow f bands of La lay near a band edge, which this calculation doesn't tell.", "Within 0.3 eV of their bottom, the conduction bands have minima at the zone-boundary point k = (0.5, 0.5, −0.5) (one valley, shared by 2 bands), at Γ (one valley, 0.07 eV higher), at Γ (one valley, 0.12 eV higher), at the zone-boundary point k = (0, 0, 0.5) (one valley, 0.17 eV higher) and further off at other points. Here k is in the reciprocal axes of the conventional cell. Valleys with a barrier of under 15 meV between them count as one. Where two bands cross, the interpolation can make the crossing look like a valley.", "The sums count the calculated bands' states within 1.2 eV of the band edges, with BoltzTraP2's limit on the Fermi function's argument (fd._FD_XMAX) set to 60. For the second set, our script finds the mean squared velocity at each energy in bins of 0.005 meV, on up to eight randomly shifted k-meshes.", "BoltzTraP2 interpolated the bands from 696 k-points that symmetry leaves distinct, and misses further points near the edges by about 1 meV. The crystal's lattice planes lie up to 8.1 Å apart, so each k-point near a band edge was put on a line of 12 across the zone, at right angles to those planes. As a check, the sums were repeated with lines of half as many, and with a Fourier series that is smoother from one line to the next, each time with other random shifts. That changes the given tables of Seebeck coefficients and conductivities by 2% or less, with a coefficient's size taken as at least 86 μV/K and at most 500.", "The highest power factor is sought among the dopings of 10¹⁷ to 10²¹ per cm³ that give the coefficient the carriers' own sign, and leave the Fermi level within 0.5 eV of the gap. At 600 and 900 K it is still rising at one of those limits."]}, "run_times": {"this_property": ["r²SCAN+SOC single point with band energies, 7 runs (20 atoms, 36 k-points): from 15 s (bands at 8 k-points) to 90 s (bands at 64 k-points) on 16 vCPUs, summing to 5.1 min.", "Gaussian-process model of a hybrid's correction to the bands, 3 runs: 2 to 3 s each on 4 vCPUs (Intel Xeon), summing to 7 s.", "HSE06+SOC single point with band energies, 3 runs (20 atoms, 18 k-points, light settings): from 77 s to 92 s (both of those: bands at 9 k-points) on 32 vCPUs, summing to 4.2 min.", "r²SCAN+SOC single point with band energies, 6 runs (20 atoms, 36 k-points): from 47 s (bands at 81 k-points) to 1.9 min (bands at 80 k-points) on 16 vCPUs (Intel Xeon), summing to 7.5 min.", "BoltzTraP2, band interpolation and Boltzmann transport, 3 runs (20 atoms, 19 bands): from 54 s to 60 s (both of those: 696 irreducible k-points) on 4 vCPUs (Intel Xeon), summing to 2.9 min.", "BoltzTraP2, band interpolation and search for valleys (20 atoms, 19 bands, 219 irreducible k-points): 7 s on 4 vCPUs (Intel Xeon).", "Together these used 5.8 vCPU-hours."]}}